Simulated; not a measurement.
{"formula": "Nb5Ru6Pd", "space_group": "Immm", "property": "Bader charges", "method": {"name": "r²SCAN, with Bader's analysis of the density", "program": "our DFT code", "known_error": "In our tests on over 100 crystals, our DFT code's and VASP's mean charges of an element differed by 0.01 e in the median, and by about 0.3 e at most, in perchlorates, where our DFT code's match a calculation with all the electrons."}, "notes": ["Sites are numbered by element in the order of the structure's list, and are given only where an element's atoms differ by 0.05 e or more.", "A Bader charge is not an oxidation state: in a salt it's usually smaller, and in an alloy it also counts how the atoms share the space.", "Our own script averages the atoms' charges, and gives any maximum of the density on a bond between two like atoms of a non-metal or metalloid to those atoms.", "Electrons between the atoms, as in an electride, count as an atom's unless the density has a maximum there."], "structure": {"cell": {"a": 4.324, "b": 6.74, "c": 12.814}, "sites": [["Nb", "2a", 0, 0, 0], ["Nb", "4i", 0, 0, 0.3571], ["Nb", "4j", 0.5, 0, 0.1793], ["Ru", "4h", 0, 0.2791, 0.5], ["Ru", "8l", 0, 0.23, 0.1702], ["Pd", "2d", 0.5, 0, 0.5]], "relaxed_in": "r²SCAN", "starting_structure": "a calculated one from the Alexandria database"}, "values": {"mean_charges_e": {"Nb": 1.27, "Ru": -0.96, "Pd": -0.58}, "charges_of_unlike_sites_e": {"Ru1": -0.91, "Ru2": -0.98}, "mean_basin_volumes_Å3": {"Nb": 12.8, "Ru": 17.7, "Pd": 16.5}}, "ground_state": {"method": "r²SCAN", "program": "our DFT code", "energy_above_hull_meV_per_atom": 46, "magnetic_order": "none"}, "run_times": {"this_property": ["Our DFT code, r²SCAN single point with Bader charges (12 atoms, 480 k-points): 57 s on 4 vCPUs (AMD EPYC)."]}}